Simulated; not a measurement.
{"material": "YGe on 4H-SiC(000-1)", "family": "contacts to silicon carbide", "design": {"semiconductor": "4H-SiC", "face": "(000-1)", "contact": "YGe"}, "name": "YGe on 4H-SiC(000-1)", "semiconductor": "4H-SiC", "semiconductor_face": "(000-1)", "contact": "YGe", "contact_structure": "CrB type", "contact_space_group": "Cmcm", "spin": "none, so any magnetic order is left out", "terminating_element": null, "segregated_element": null, "method": "Periodic cells of alternating semiconductor and contact, each with two interfaces and its own orientation of the contact, which takes the strain. The learned potential PET-MAD chose each cell's endings and arrangement. Our DFT code then relaxed all but the semiconductor's middle in r²SCAN (PAW, 480 eV). A barrier joins r²SCAN's Fermi level to the bulk's HSE06 band edges through the electrostatic potential in that middle, with spin–orbit coupling in the valence edge. It is the named face's, and the interface energy is the mean of that face's and the opposite one's. The interface energy is against the bulk semiconductor and the strained contact, whose strain energy is the learned potential's, at the chemical potentials given, which are in the middle of any range that is left free, and against the pure element for any added atoms. That with no reservoir has each cell at the potentials that favour it least, of those that the two crystals allow. A relaxation has settled once its forces are under 0.12 eV/Å and the next step promises under 0.03 eV, or once they are under 0.35 eV/Å and two steps have gained under 0.03 eV.", "check_against_measurements": {"summary": "This method failed its comparison with measurements on such contacts. Against 8 published barriers of cleanly laid or reacted contacts on bare 6H-SiC, it was 0.39 eV off (root mean square), and 0.18 eV too high on average. Seven more, on oxygen-covered 3C-SiC, were 0.71 eV too low. Over all 15, the difference between two contacts was 0.51 eV off, which is worse than the 0.41 eV of predicting none, and had the right sign in only 12 of 23 pairs that differ by 0.2 eV or more. Most compounds, and interface energies, are unchecked. The calculated gaps are 0.11 to 0.14 eV under the measured ones in Hara's thesis (Kyoto University). So these values are this method's, and aren't known to be a real contact's.", "properties": {}}, "notes": ["on this polar face the barrier is rough, as the potential's slope in the semiconductor's middle is followed in a straight line to the face", "every interface is clean and at 0 K; the search lets the outer 3 to 4 Å of each crystal mix, which for a reactive metal can take up most or all of the contact, as that may be only 11 Å thick", "the search is short and can miss the lowest arrangement, and the barriers have no image lowering or band bending", "the k-mesh is shifted to leave out the zone's centre, so states at a band's very edge aren't sampled; a negative barrier means that the Fermi level lies in the band, and its size is rough", "VASP supplied the band edges' small steps from the k-mesh to the true extrema, and the spin–orbit shift", "the search could add or remove outer atoms, so the element that meets the contact needn't be the one that usually ends this face"], "electron_barrier_eV": 2.37, "hole_barrier_eV": 0.76, "hse06_band_gap_eV": 3.14, "interface_energy_J_per_m2": 1.64, "interface_energy_with_no_reservoir_J_per_m2": 2.23, "values_are": "means over the cells", "cells_without_a_result": 0, "barrier_standard_error_eV": 0.16, "barrier_standard_error_is": "from the 0.27 eV by which such a contact's cells usually scatter", "chemical_potentials_against_the_elements_eV": {"Si": -0.36, "C": -0.36, "Y": -1.0, "Ge": -1.0}, "cells": [{"contact_face": "(001)", "contact_strains_percent": [-0.7, -4.3], "area_angstrom2": 65.5, "formula": "C64Ge17Si71Y21", "electron_barrier_eV": 2.56, "hole_barrier_eV": 0.57, "interface_energy_J_per_m2": 1.73, "rough_electron_barrier_at_the_opposite_face_eV": 0.98, "k_mesh": [4, 4, 1], "largest_force_eV_per_angstrom": 0.054, "relaxation_settled": true, "thickest_mixed_layer_angstrom": 0.1, "contact_atoms": 38, "contact_atoms_over_3.6_angstrom_from_the_semiconductors": 23, "structure_from_the_learned_potential": {"lattice_angstrom": [[6.152, 5.327, 0.0], [-6.152, 5.327, 0.0], [1.527, -1.344, 35.725]], "species": ["Y", "Y", "Y", "Ge", "Ge", "Ge", "Ge", "Si", "Ge", "Y", "Y", "Y", "Si", "Si", "Si", "Si", "Si", "Si", "Si", "Si", "Si", "C", "C", "C", "C", "C", "C", "C", "C", "Si", "Si", "Si", "Si", "Si", "Si", "Si", "Si", "C", "C", "C", "C", "C", "C", "C", "C", "Si", "Si", "Si", "Si", "Si", "Si", "Si", "Si", "C", "C", "C", "C", "C", "C", "C", "C", "Si", "Si", "Si", "Si", "Si", "Si", "Si", "Si", "C", "C", "C", "C", "C", "C", "C", "C", "Si", "Si", "Si", "Si", "Si", "Si", "Si", "Si", "C", "C", "C", "C", "C", "C", "C", "C", "Si", "Si", "Si", "Si", "Si", "Si", "Si", "Si", "C", "C", "C", "C", "C", "C", "C", "C", "Si", "Si", "Si", "Si", "Si", "Si", "Si", "Si", "C", "C", "C", "C", "C", "C", "C", "C", "Si", "Si", "Si", "Si", "Si", "Si", "Si", "Si", "C", "C", "C", "C", "C", "C", "C", "C", "Si", "Si", "Si", "Si", "Si", "Y", "Y", "Y", "Y", "Y", "Y", "Ge", "Ge", "Ge", "Y", "Y", "Y", "Ge", "Ge", "Ge", "Y", "Y", "Y", "Ge", "Ge", "Ge", "Y", "Y", "Y", "Ge", "Ge", "Ge"], "cartesian_positions_angstrom": [[0.003, 1.222, -15.062], [-1.988, 6.553, -15.004], [2.015, 6.546, -14.995], [-4.116, 4.166, -14.938], [-0.001, 4.133, -14.924], [4.122, 4.198, -14.881], [0.01, 5.802, -12.92], [3.912, 5.831, -12.919], [-3.85, 5.869, -12.905], [-2.142, 3.475, -12.937], [2.135, 3.5, -12.918], [0.013, 8.956, -12.811], [-0.027, 1.413, -12.219], [1.572, 7.983, -10.514], [-1.565, 7.984, -10.515], [0.001, 5.31, -10.456], [3.12, 5.353, -10.411], [-3.114, 5.353, -10.39], [1.477, 2.601, -10.312], [-1.474, 2.601, -10.304], [0.001, 0.084, -10.263], [0.001, 8.893, -9.872], [-3.054, 3.554, -9.84], [3.058, 3.555, -9.844], [1.549, 6.219, -9.837], [-1.544, 6.22, -9.833], [0.001, 3.567, -9.706], [-4.592, 6.2, -9.636], [4.592, 6.199, -9.638], [0.0, 8.874, -7.921], [1.543, 6.218, -7.911], [-1.541, 6.219, -7.908], [3.072, 3.556, -7.897], [-3.071, 3.555, -7.892], [0.001, 3.565, -7.833], [-4.604, 6.213, -7.79], [4.603, 6.211, -7.793], [0.001, 7.104, -7.302], [-4.616, 4.42, -7.261], [4.617, 4.419, -7.262], [-1.548, 4.452, -7.258], [1.548, 4.452, -7.26], [-3.06, 7.117, -7.254], [3.06, 7.115, -7.253], [-0.001, 1.785, -7.221], [0.001, 1.781, -5.332], [1.545, 4.447, -5.354], [-4.615, 4.43, -5.352], [-3.066, 7.111, -5.35], [4.616, 4.43, -5.354], [3.067, 7.11, -5.35], [-1.543, 4.447, -5.353], [0.001, 7.104, -5.373], [-4.608, 6.213, -4.729], [3.077, 3.555, -4.722], [-3.075, 3.555, -4.722], [-1.533, 6.22, -4.729], [0.0, 8.874, -4.728], [4.609, 6.213, -4.729], [0.001, 3.56, -4.726], [1.534, 6.22, -4.729], [-4.614, 6.215, -2.832], [3.076, 3.552, -2.832], [-3.076, 3.552, -2.832], [-1.538, 6.215, -2.832], [0.0, 8.879, -2.832], [4.614, 6.215, -2.832], [0.0, 3.552, -2.832], [1.538, 6.215, -2.832], [-3.076, 5.327, -2.209], [-1.538, 7.991, -2.209], [-1.538, 2.664, -2.209], [0.0, 5.327, -2.209], [1.538, 7.991, -2.209], [0.0, 0.0, -2.209], [1.538, 2.664, -2.209], [3.076, 5.327, -2.209], [-3.076, 5.327, -0.315], [-1.538, 7.991, -0.315], [-1.538, 2.664, -0.315], [0.0, 5.327, -0.315], [1.538, 7.991, -0.315], [0.0, 0.0, -0.315], [1.538, 2.664, -0.315], [3.076, 5.327, -0.315], [-4.614, 6.215, 0.315], [3.076, 3.552, 0.315], [-3.076, 3.552, 0.315], [-1.538, 6.215, 0.315], [0.0, 8.879, 0.315], [4.614, 6.215, 0.315], [0.0, 3.552, 0.315], [1.538, 6.215, 0.315], [-4.614, 6.215, 2.203], [3.076, 3.552, 2.203], [-3.076, 3.552, 2.203], [-1.538, 6.215, 2.203], [0.0, 8.879, 2.203], [4.614, 6.215, 2.203], [0.0, 3.552, 2.203], [1.538, 6.215, 2.203], [0.0, 1.776, 2.826], [1.538, 4.44, 2.826], [-4.614, 4.44, 2.826], [-3.076, 7.103, 2.826], [4.614, 4.44, 2.826], [3.076, 7.103, 2.826], [-1.538, 4.44, 2.826], [0.0, 7.103, 2.826], [-0.001, 1.773, 4.727], [1.537, 4.443, 4.718], [-4.614, 4.432, 4.739], [-3.075, 7.1, 4.726], [4.622, 4.438, 4.728], [3.08, 7.108, 4.732], [-1.547, 4.438, 4.728], [-0.004, 7.108, 4.732], [-4.614, 6.213, 5.368], [3.076, 3.553, 5.328], [-3.076, 3.554, 5.369], [-1.544, 6.209, 5.363], [-0.001, 8.882, 5.368], [4.619, 6.209, 5.364], [-0.002, 3.552, 5.329], [1.538, 6.216, 5.336], [3.107, 3.542, 7.215], [-0.034, 3.542, 7.218], [1.537, 6.254, 7.234], [-4.614, 6.22, 7.268], [-1.542, 6.242, 7.273], [4.616, 6.242, 7.275], [0.002, 8.836, 7.302], [-3.08, 3.509, 7.304], [1.537, 2.685, 7.814], [0.001, 5.327, 7.824], [3.072, 5.327, 7.824], [-1.55, 7.991, 7.865], [-1.529, 2.663, 7.868], [1.536, 7.981, 7.891], [-3.082, 5.324, 7.896], [-6.147, 5.324, 7.896], [1.54, 3.031, 9.688], [0.287, 5.189, 9.69], [2.792, 5.187, 9.691], [0.139, 10.49, 9.78], [-3.208, 5.163, 9.782], [-1.909, 7.928, 10.24], [-1.158, 2.599, 10.249], [1.542, 7.877, 10.345], [-4.613, 5.583, 12.259], [3.639, 5.427, 12.504], [-0.566, 5.429, 12.501], [1.535, 3.246, 12.45], [-0.412, 8.401, 12.663], [-2.664, 3.072, 12.666], [-0.501, 2.464, 14.548], [-2.574, 7.792, 14.547], [1.536, 7.769, 14.669], [-0.445, 10.203, 14.472], [-2.635, 4.876, 14.475], [1.533, 4.826, 14.54], [-0.537, 5.322, 16.616], [3.609, 5.324, 16.612], [-4.614, 5.332, 16.639], [-0.53, 8.268, 16.716], [-2.554, 2.94, 16.715], [1.539, 2.959, 16.671], [-0.509, 2.303, 18.705], [-2.565, 7.634, 18.718], [1.526, 7.637, 18.709], [-0.537, 10.024, 18.634], [-2.545, 4.692, 18.648], [1.538, 4.694, 18.632]]}, "structure_relaxed_in_r2scan": {"lattice_angstrom": [[6.152, 5.327, 0.0], [-6.152, 5.327, 0.0], [1.532, -1.425, 35.687]], "species": ["Y", "Y", "Y", "Ge", "Ge", "Ge", "Ge", "Si", "Ge", "Y", "Y", "Y", "Si", "Si", "Si", "Si", "Si", "Si", "Si", "Si", "Si", "C", "C", "C", "C", "C", "C", "C", "C", "Si", "Si", "Si", "Si", "Si", "Si", "Si", "Si", "C", "C", "C", "C", "C", "C", "C", "C", "Si", "Si", "Si", "Si", "Si", "Si", "Si", "Si", "C", "C", "C", "C", "C", "C", "C", "C", "Si", "Si", "Si", "Si", "Si", "Si", "Si", "Si", "C", "C", "C", "C", "C", "C", "C", "C", "Si", "Si", "Si", "Si", "Si", "Si", "Si", "Si", "C", "C", "C", "C", "C", "C", "C", "C", "Si", "Si", "Si", "Si", "Si", "Si", "Si", "Si", "C", "C", "C", "C", "C", "C", "C", "C", "Si", "Si", "Si", "Si", "Si", "Si", "Si", "Si", "C", "C", "C", "C", "C", "C", "C", "C", "Si", "Si", "Si", "Si", "Si", "Si", "Si", "Si", "C", "C", "C", "C", "C", "C", "C", "C", "Si", "Si", "Si", "Si", "Si", "Y", "Y", "Y", "Y", "Y", "Y", "Ge", "Ge", "Ge", "Y", "Y", "Y", "Ge", "Ge", "Ge", "Y", "Y", "Y", "Ge", "Ge", "Ge", "Y", "Y", "Y", "Ge", "Ge", "Ge"], "cartesian_positions_angstrom": [[-0.002, 1.192, -15.052], [-1.994, 6.534, -14.969], [2.017, 6.522, -14.956], [-4.133, 4.107, -14.878], [-0.0, 4.142, -14.925], [4.133, 4.14, -14.83], [0.005, 5.808, -12.903], [3.933, 5.857, -12.9], [-3.88, 5.887, -12.896], [-2.151, 3.497, -12.901], [2.141, 3.526, -12.876], [0.006, 8.98, -12.766], [-0.02, 1.46, -12.255], [1.588, 7.976, -10.534], [-1.583, 7.976, -10.532], [0.001, 5.309, -10.459], [3.127, 5.349, -10.412], [-3.121, 5.345, -10.387], [1.473, 2.588, -10.308], [-1.474, 2.588, -10.311], [0.0, 0.078, -10.279], [0.001, 8.885, -9.884], [-3.051, 3.55, -9.829], [3.053, 3.553, -9.836], [1.554, 6.21, -9.841], [-1.55, 6.21, -9.836], [-0.001, 3.564, -9.709], [-4.596, 6.188, -9.632], [4.597, 6.189, -9.634], [0.0, 8.875, -7.934], [1.548, 6.216, -7.916], [-1.545, 6.218, -7.912], [3.07, 3.557, -7.894], [-3.069, 3.555, -7.889], [-0.0, 3.567, -7.835], [-4.605, 6.207, -7.793], [4.604, 6.207, -7.795], [0.002, 7.102, -7.308], [-4.617, 4.417, -7.255], [4.617, 4.418, -7.257], [-1.546, 4.452, -7.253], [1.546, 4.451, -7.255], [-3.064, 7.114, -7.252], [3.064, 7.113, -7.251], [-0.0, 1.783, -7.22], [0.0, 1.781, -5.334], [1.544, 4.445, -5.354], [-4.616, 4.426, -5.352], [-3.067, 7.11, -5.351], [4.616, 4.426, -5.353], [3.067, 7.109, -5.35], [-1.543, 4.446, -5.352], [0.001, 7.103, -5.377], [-4.609, 6.212, -4.732], [3.076, 3.553, -4.724], [-3.075, 3.553, -4.724], [-1.533, 6.219, -4.733], [0.0, 8.872, -4.73], [4.61, 6.211, -4.732], [0.0, 3.559, -4.726], [1.534, 6.218, -4.732], [-4.614, 6.215, -2.832], [3.076, 3.552, -2.832], [-3.076, 3.552, -2.832], [-1.538, 6.215, -2.832], [0.0, 8.879, -2.832], [4.614, 6.215, -2.832], [0.0, 3.552, -2.832], [1.538, 6.215, -2.832], [-3.076, 5.327, -2.209], [-1.538, 7.991, -2.209], [-1.538, 2.664, -2.209], [0.0, 5.327, -2.209], [1.538, 7.991, -2.209], [0.0, 0.0, -2.209], [1.538, 2.664, -2.209], [3.076, 5.327, -2.209], [-3.076, 5.327, -0.315], [-1.538, 7.991, -0.315], [-1.538, 2.664, -0.315], [0.0, 5.327, -0.315], [1.538, 7.991, -0.315], [0.0, 0.0, -0.315], [1.538, 2.664, -0.315], [3.076, 5.327, -0.315], [-4.614, 6.215, 0.315], [3.076, 3.552, 0.315], [-3.076, 3.552, 0.315], [-1.538, 6.215, 0.315], [0.0, 8.879, 0.315], [4.614, 6.215, 0.315], [0.0, 3.552, 0.315], [1.538, 6.215, 0.315], [-4.614, 6.215, 2.203], [3.076, 3.552, 2.203], [-3.076, 3.552, 2.203], [-1.538, 6.215, 2.203], [0.0, 8.879, 2.203], [4.614, 6.215, 2.203], [0.0, 3.552, 2.203], [1.538, 6.215, 2.203], [0.0, 1.776, 2.826], [1.538, 4.44, 2.826], [-4.614, 4.44, 2.826], [-3.076, 7.103, 2.826], [4.614, 4.44, 2.826], [3.076, 7.103, 2.826], [-1.538, 4.44, 2.826], [0.0, 7.103, 2.826], [-0.002, 1.778, 4.727], [1.538, 4.448, 4.719], [-4.614, 4.437, 4.738], [-3.074, 7.105, 4.727], [4.624, 4.445, 4.727], [3.08, 7.114, 4.73], [-1.548, 4.445, 4.727], [-0.004, 7.114, 4.73], [-4.614, 6.22, 5.366], [3.079, 3.559, 5.327], [-3.075, 3.56, 5.365], [-1.542, 6.217, 5.364], [-0.0, 8.888, 5.364], [4.618, 6.217, 5.364], [-0.003, 3.559, 5.327], [1.538, 6.223, 5.329], [3.118, 3.551, 7.208], [-0.042, 3.551, 7.208], [1.538, 6.265, 7.213], [-4.613, 6.23, 7.265], [-1.541, 6.255, 7.275], [4.617, 6.255, 7.276], [0.005, 8.849, 7.293], [-3.08, 3.522, 7.293], [1.538, 2.696, 7.808], [0.007, 5.337, 7.812], [3.069, 5.337, 7.813], [-1.542, 8.004, 7.884], [-1.534, 2.676, 7.885], [1.538, 7.987, 7.882], [-3.079, 5.333, 7.894], [-6.148, 5.333, 7.894], [1.537, 3.106, 9.641], [0.266, 5.206, 9.672], [2.807, 5.206, 9.673], [0.121, 10.514, 9.783], [-3.192, 5.186, 9.785], [-1.953, 7.897, 10.276], [-1.123, 2.569, 10.278], [1.538, 7.908, 10.297], [-4.615, 5.535, 12.204], [3.626, 5.386, 12.475], [-0.557, 5.386, 12.472], [1.535, 3.216, 12.424], [-0.419, 8.368, 12.668], [-2.661, 3.04, 12.668], [-0.503, 2.438, 14.541], [-2.578, 7.765, 14.539], [1.536, 7.742, 14.654], [-0.436, 10.184, 14.454], [-2.644, 4.857, 14.454], [1.534, 4.806, 14.526], [-0.532, 5.277, 16.604], [3.603, 5.278, 16.602], [-4.615, 5.286, 16.638], [-0.53, 8.21, 16.709], [-2.556, 2.886, 16.709], [1.538, 2.875, 16.671], [-0.524, 2.244, 18.694], [-2.554, 7.574, 18.702], [1.53, 7.592, 18.698], [-0.544, 9.992, 18.597], [-2.534, 4.662, 18.607], [1.539, 4.65, 18.618]]}}, {"contact_face": "(111)", "contact_strains_percent": [5.6, -4.2], "area_angstrom2": 65.5, "formula": "C72Ge17Si75Y20", "electron_barrier_eV": 2.36, "hole_barrier_eV": 0.78, "interface_energy_J_per_m2": 1.58, "rough_electron_barrier_at_the_opposite_face_eV": 1.35, "k_mesh": [4, 4, 1], "largest_force_eV_per_angstrom": 0.058, "relaxation_settled": true, "thickest_mixed_layer_angstrom": 0.0, "contact_atoms": 37, "contact_atoms_over_3.6_angstrom_from_the_semiconductors": 21, "structure_from_the_learned_potential": {"lattice_angstrom": [[-3.076, 5.327, 0.0], [-7.689, -7.991, 0.0], [0.914, -1.775, 37.035]], "species": ["Y", "Y", "Ge", "Ge", "Ge", "Ge", "Y", "Y", "Y", "Y", "Si", "Si", "Si", "Si", "Si", "Si", "Si", "Si", "Si", "Si", "C", "C", "C", "C", "C", "C", "C", "C", "Si", "Si", "Si", "Si", "Si", "Si", "Si", "Si", "C", "C", "C", "C", "C", "C", "C", "C", "Si", "Si", "Si", "Si", "Si", "Si", "Si", "Si", "C", "C", "C", "C", "C", "C", "C", "C", "Si", "Si", "Si", "Si", "Si", "Si", "Si", "Si", "C", "C", "C", "C", "C", "C", "C", "C", "Si", "Si", "Si", "Si", "Si", "Si", "Si", "Si", "C", "C", "C", "C", "C", "C", "C", "C", "Si", "Si", "Si", "Si", "Si", "Si", "Si", "Si", "C", "C", "C", "C", "C", "C", "C", "C", "Si", "Si", "Si", "Si", "Si", "Si", "Si", "Si", "C", "C", "C", "C", "C", "C", "C", "C", "Si", "Si", "Si", "Si", "Si", "Si", "Si", "Si", "C", "C", "C", "C", "C", "C", "C", "C", "Si", "Si", "Si", "Si", "Si", "Si", "Si", "Si", "C", "C", "C", "C", "C", "C", "C", "C", "Si", "Y", "Ge", "Y", "Y", "Y", "Ge", "Ge", "Ge", "Y", "Ge", "Y", "Y", "Y", "Ge", "Ge", "Ge", "Ge", "Y", "Y", "Y", "Y", "Ge", "Ge", "Ge", "Ge", "Y", "Y"], "cartesian_positions_angstrom": [[-7.314, -1.917, -15.514], [-3.506, 2.124, -15.491], [-2.454, -0.781, -15.461], [-6.238, -4.872, -15.415], [-2.785, -2.615, -13.67], [-6.623, -6.682, -13.446], [-8.716, -4.323, -13.248], [-4.802, -0.448, -13.192], [-1.503, 0.151, -12.784], [-4.987, -4.247, -12.762], [-7.317, -1.893, -12.65], [-3.671, 2.498, -12.594], [-1.566, 2.648, -10.436], [-6.144, 0.023, -10.429], [-3.131, -0.044, -10.42], [-4.638, -2.572, -10.409], [-7.672, -2.586, -10.382], [-6.211, -5.324, -10.398], [-10.686, -2.729, -10.38], [-4.538, 2.652, -10.365], [-1.529, 0.842, -9.854], [-4.645, -4.406, -9.855], [-7.723, -4.402, -9.806], [-3.045, -1.808, -9.781], [-4.614, 0.887, -9.734], [-9.227, -1.748, -9.747], [-6.154, -1.724, -9.704], [-3.038, 3.531, -9.676], [-1.536, 0.869, -7.908], [-4.624, -4.424, -7.906], [-7.705, -4.423, -7.888], [-3.065, -1.786, -7.878], [-4.612, 0.882, -7.856], [-9.227, -1.761, -7.858], [-6.153, -1.754, -7.845], [-3.06, 3.544, -7.827], [-7.704, -6.205, -7.279], [-6.159, -3.546, -7.27], [-6.158, 1.77, -7.259], [-3.064, 1.759, -7.249], [-1.534, -0.892, -7.252], [-7.696, -0.863, -7.251], [-4.6, -0.893, -7.245], [-9.222, -3.535, -7.235], [-7.696, -6.211, -5.363], [-6.152, -3.551, -5.361], [-4.608, -0.89, -5.35], [-9.222, -3.545, -5.344], [-7.692, -0.876, -5.353], [-6.154, 1.775, -5.355], [-1.537, -0.887, -5.353], [-3.07, 1.769, -5.351], [-9.23, -1.768, -4.726], [-4.616, -4.434, -4.721], [-3.073, -1.778, -4.722], [-7.687, -4.438, -4.724], [-6.154, -1.774, -4.728], [-4.614, 0.887, -4.724], [-3.073, 3.551, -4.725], [-1.534, 0.886, -4.721], [-9.227, -1.776, -2.832], [-4.614, -4.44, -2.832], [-3.076, -1.776, -2.832], [-7.69, -4.44, -2.832], [-6.152, -1.776, -2.832], [-4.614, 0.888, -2.832], [-3.076, 3.552, -2.832], [-1.538, 0.888, -2.832], [-7.69, -2.664, -2.209], [-6.152, 0.0, -2.209], [-4.614, 2.664, -2.209], [-6.152, -5.327, -2.209], [-4.614, -2.664, -2.209], [-3.076, 0.0, -2.209], [-1.538, 2.664, -2.209], [0.0, 0.0, -2.209], [-7.69, -2.664, -0.315], [-6.152, 0.0, -0.315], [-4.614, 2.664, -0.315], [-6.152, -5.327, -0.315], [-4.614, -2.664, -0.315], [-3.076, 0.0, -0.315], [-1.538, 2.664, -0.315], [0.0, 0.0, -0.315], [-9.227, -1.776, 0.315], [-4.614, -4.44, 0.315], [-3.076, -1.776, 0.315], [-7.69, -4.44, 0.315], [-6.152, -1.776, 0.315], [-4.614, 0.888, 0.315], [-3.076, 3.552, 0.315], [-1.538, 0.888, 0.315], [-9.227, -1.776, 2.203], [-4.614, -4.44, 2.203], [-3.076, -1.776, 2.203], [-7.69, -4.44, 2.203], [-6.152, -1.776, 2.203], [-4.614, 0.888, 2.203], [-3.076, 3.552, 2.203], [-1.538, 0.888, 2.203], [-7.69, -6.215, 2.826], [-6.152, -3.552, 2.826], [-4.614, -0.888, 2.826], [-9.227, -3.552, 2.826], [-7.69, -0.888, 2.826], [-6.152, 1.776, 2.826], [-1.538, -0.888, 2.826], [-3.076, 1.776, 2.826], [-7.689, -6.215, 4.726], [-6.154, -3.55, 4.729], [-4.615, -0.89, 4.723], [-9.226, -3.552, 4.725], [-7.691, -0.884, 4.73], [-6.154, 1.775, 4.721], [-1.536, -0.89, 4.728], [-3.074, 1.773, 4.725], [-9.228, -1.776, 5.352], [-4.614, -4.433, 5.362], [-3.079, -1.782, 5.349], [-7.69, -4.44, 5.356], [-6.153, -1.773, 5.358], [-4.618, 0.885, 5.343], [-3.072, 3.547, 5.351], [-1.535, 0.886, 5.354], [-4.622, 0.884, 7.234], [-3.081, -1.787, 7.243], [-3.062, 3.538, 7.248], [-9.228, -1.783, 7.248], [-6.159, -1.77, 7.257], [-7.694, -4.44, 7.257], [-4.619, -4.424, 7.265], [-1.53, 0.884, 7.256], [-3.086, -0.013, 7.816], [-4.611, 2.656, 7.846], [-6.146, -5.329, 7.856], [-7.691, -2.662, 7.861], [-3.068, 5.308, 7.862], [-6.159, 0.007, 7.87], [-9.22, -5.335, 7.878], [-4.627, -2.645, 7.903], [-3.094, -0.021, 9.697], [-4.598, 2.648, 9.751], [-6.149, -5.354, 9.758], [-7.749, -2.682, 9.771], [-6.161, 0.022, 9.783], [-0.01, 0.003, 9.784], [-9.169, -5.372, 9.826], [-4.594, -2.619, 9.842], [-1.557, 0.84, 10.325], [-3.037, 3.52, 10.375], [-7.665, -4.43, 10.393], [-4.603, 0.865, 10.399], [-9.247, -1.771, 10.405], [-3.021, -1.775, 10.425], [-4.6, -4.397, 10.43], [-6.229, -1.765, 10.437], [-6.773, -1.282, 12.244], [-6.153, -4.062, 12.297], [-3.234, 3.098, 12.35], [-5.858, 1.681, 12.37], [-2.427, 0.063, 12.387], [-9.509, -2.407, 12.763], [-8.524, -5.512, 13.255], [-4.669, -1.548, 13.382], [-5.03, -3.372, 15.084], [-7.043, -0.899, 15.085], [-1.249, 0.737, 15.115], [-3.244, 3.112, 15.162], [-7.475, -4.657, 15.878], [-3.616, -0.687, 15.915], [-5.66, 1.716, 15.934], [-9.5, -2.224, 15.905], [-6.065, -0.154, 17.822], [-9.902, -4.138, 17.864], [-1.15, 0.915, 18.069], [-4.998, -3.098, 18.053], [-8.493, -1.486, 18.638], [-4.65, 2.523, 18.628], [-3.587, -0.414, 18.848], [-7.432, -4.416, 18.825], [-4.001, -2.323, 20.739], [-7.827, -6.335, 20.779], [-9.856, -3.899, 20.834], [-6.035, 0.092, 20.787]]}, "structure_relaxed_in_r2scan": {"lattice_angstrom": [[-3.076, 5.327, 0.0], [-7.689, -7.991, 0.0], [0.805, -1.638, 36.987]], "species": ["Y", "Y", "Ge", "Ge", "Ge", "Ge", "Y", "Y", "Y", "Y", "Si", "Si", "Si", "Si", "Si", "Si", "Si", "Si", "Si", "Si", "C", "C", "C", "C", "C", "C", "C", "C", "Si", "Si", "Si", "Si", "Si", "Si", "Si", "Si", "C", "C", "C", "C", "C", "C", "C", "C", "Si", "Si", "Si", "Si", "Si", "Si", "Si", "Si", "C", "C", "C", "C", "C", "C", "C", "C", "Si", "Si", "Si", "Si", "Si", "Si", "Si", "Si", "C", "C", "C", "C", "C", "C", "C", "C", "Si", "Si", "Si", "Si", "Si", "Si", "Si", "Si", "C", "C", "C", "C", "C", "C", "C", "C", "Si", "Si", "Si", "Si", "Si", "Si", "Si", "Si", "C", "C", "C", "C", "C", "C", "C", "C", "Si", "Si", "Si", "Si", "Si", "Si", "Si", "Si", "C", "C", "C", "C", "C", "C", "C", "C", "Si", "Si", "Si", "Si", "Si", "Si", "Si", "Si", "C", "C", "C", "C", "C", "C", "C", "C", "Si", "Si", "Si", "Si", "Si", "Si", "Si", "Si", "C", "C", "C", "C", "C", "C", "C", "C", "Si", "Y", "Ge", "Y", "Y", "Y", "Ge", "Ge", "Ge", "Y", "Ge", "Y", "Y", "Y", "Ge", "Ge", "Ge", "Ge", "Y", "Y", "Y", "Y", "Ge", "Ge", "Ge", "Ge", "Y", "Y"], "cartesian_positions_angstrom": [[-7.333, -1.912, -15.474], [-3.533, 2.135, -15.455], [-2.459, -0.752, -15.444], [-6.215, -4.843, -15.336], [-2.819, -2.548, -13.624], [-6.658, -6.614, -13.359], [-8.782, -4.268, -13.232], [-4.815, -0.428, -13.168], [-1.55, 0.229, -12.756], [-4.94, -4.255, -12.682], [-7.344, -1.871, -12.648], [-3.721, 2.533, -12.616], [-1.57, 2.643, -10.467], [-6.121, 0.027, -10.459], [-3.166, -0.038, -10.438], [-4.634, -2.552, -10.423], [-7.666, -2.586, -10.387], [-6.198, -5.361, -10.33], [-10.686, -2.747, -10.403], [-4.554, 2.644, -10.358], [-1.529, 0.836, -9.873], [-4.644, -4.41, -9.884], [-7.711, -4.415, -9.826], [-3.05, -1.798, -9.768], [-4.622, 0.899, -9.704], [-9.228, -1.78, -9.738], [-6.156, -1.725, -9.705], [-3.047, 3.518, -9.684], [-1.54, 0.86, -7.924], [-4.627, -4.428, -7.91], [-7.703, -4.433, -7.89], [-3.068, -1.787, -7.877], [-4.615, 0.882, -7.849], [-9.232, -1.775, -7.853], [-6.153, -1.756, -7.85], [-3.064, 3.535, -7.837], [-7.706, -6.216, -7.28], [-6.161, -3.55, -7.271], [-6.166, 1.766, -7.255], [-3.063, 1.754, -7.246], [-1.534, -0.897, -7.252], [-7.701, -0.869, -7.254], [-4.605, -0.895, -7.239], [-9.223, -3.548, -7.238], [-7.7, -6.216, -5.363], [-6.154, -3.554, -5.36], [-4.61, -0.891, -5.349], [-9.224, -3.551, -5.346], [-7.694, -0.877, -5.353], [-6.159, 1.773, -5.354], [-1.539, -0.89, -5.355], [-3.069, 1.765, -5.352], [-9.231, -1.772, -4.731], [-4.618, -4.435, -4.722], [-3.074, -1.779, -4.723], [-7.688, -4.442, -4.728], [-6.156, -1.776, -4.73], [-4.615, 0.887, -4.726], [-3.074, 3.548, -4.728], [-1.535, 0.883, -4.721], [-9.227, -1.776, -2.832], [-4.614, -4.44, -2.832], [-3.076, -1.776, -2.832], [-7.69, -4.44, -2.832], [-6.152, -1.776, -2.832], [-4.614, 0.888, -2.832], [-3.076, 3.552, -2.832], [-1.538, 0.888, -2.832], [-7.69, -2.664, -2.209], [-6.152, 0.0, -2.209], [-4.614, 2.664, -2.209], [-6.152, -5.327, -2.209], [-4.614, -2.664, -2.209], [-3.076, 0.0, -2.209], [-1.538, 2.664, -2.209], [0.0, 0.0, -2.209], [-7.69, -2.664, -0.315], [-6.152, 0.0, -0.315], [-4.614, 2.664, -0.315], [-6.152, -5.327, -0.315], [-4.614, -2.664, -0.315], [-3.076, 0.0, -0.315], [-1.538, 2.664, -0.315], [0.0, 0.0, -0.315], [-9.227, -1.776, 0.315], [-4.614, -4.44, 0.315], [-3.076, -1.776, 0.315], [-7.69, -4.44, 0.315], [-6.152, -1.776, 0.315], [-4.614, 0.888, 0.315], [-3.076, 3.552, 0.315], [-1.538, 0.888, 0.315], [-9.227, -1.776, 2.203], [-4.614, -4.44, 2.203], [-3.076, -1.776, 2.203], [-7.69, -4.44, 2.203], [-6.152, -1.776, 2.203], [-4.614, 0.888, 2.203], [-3.076, 3.552, 2.203], [-1.538, 0.888, 2.203], [-7.69, -6.215, 2.826], [-6.152, -3.552, 2.826], [-4.614, -0.888, 2.826], [-9.227, -3.552, 2.826], [-7.69, -0.888, 2.826], [-6.152, 1.776, 2.826], [-1.538, -0.888, 2.826], [-3.076, 1.776, 2.826], [-7.684, -6.216, 4.726], [-6.148, -3.551, 4.728], [-4.609, -0.891, 4.723], [-9.221, -3.554, 4.725], [-7.685, -0.886, 4.73], [-6.147, 1.773, 4.721], [-1.53, -0.892, 4.728], [-3.067, 1.772, 4.725], [-9.222, -1.776, 5.351], [-4.607, -4.433, 5.36], [-3.07, -1.784, 5.348], [-7.682, -4.44, 5.354], [-6.145, -1.774, 5.356], [-4.609, 0.885, 5.342], [-3.065, 3.546, 5.352], [-1.527, 0.884, 5.354], [-4.604, 0.882, 7.23], [-3.067, -1.788, 7.24], [-3.046, 3.538, 7.248], [-9.215, -1.785, 7.246], [-6.148, -1.773, 7.252], [-7.683, -4.44, 7.252], [-4.607, -4.425, 7.261], [-1.514, 0.881, 7.254], [-3.068, -0.014, 7.818], [-4.593, 2.654, 7.849], [-6.135, -5.326, 7.855], [-7.678, -2.662, 7.862], [-3.051, 5.305, 7.87], [-6.143, 0.006, 7.865], [-9.203, -5.338, 7.882], [-4.612, -2.644, 7.9], [-3.065, -0.032, 9.688], [-4.575, 2.64, 9.745], [-6.132, -5.357, 9.745], [-7.73, -2.68, 9.768], [-6.136, 0.01, 9.763], [0.005, -0.002, 9.79], [-9.158, -5.38, 9.817], [-4.584, -2.623, 9.834], [-1.542, 0.832, 10.341], [-3.022, 3.506, 10.394], [-7.656, -4.434, 10.402], [-4.573, 0.849, 10.402], [-9.226, -1.765, 10.406], [-3.005, -1.788, 10.435], [-4.58, -4.404, 10.422], [-6.211, -1.761, 10.434], [-6.784, -1.312, 12.241], [-6.138, -4.14, 12.28], [-3.225, 3.051, 12.358], [-5.89, 1.656, 12.274], [-2.45, 0.003, 12.374], [-9.524, -2.441, 12.707], [-8.538, -5.556, 13.27], [-4.682, -1.642, 13.417], [-5.058, -3.434, 15.114], [-7.061, -0.899, 15.037], [-1.294, 0.677, 15.118], [-3.258, 3.126, 15.148], [-7.507, -4.668, 15.904], [-3.658, -0.677, 15.931], [-5.686, 1.715, 15.936], [-9.51, -2.187, 15.884], [-6.142, -0.124, 17.818], [-9.981, -4.127, 17.882], [-1.194, 0.97, 18.073], [-5.046, -3.042, 18.059], [-8.566, -1.449, 18.654], [-4.724, 2.563, 18.63], [-3.644, -0.337, 18.837], [-7.477, -4.347, 18.849], [-4.115, -2.206, 20.743], [-7.956, -6.234, 20.782], [-9.964, -3.762, 20.838], [-6.126, 0.217, 20.781]]}}, {"contact_face": "(111)", "contact_strains_percent": [6.7, -5.2], "area_angstrom2": 65.5, "formula": "C72Ge17Si75Y20", "electron_barrier_eV": 2.19, "hole_barrier_eV": 0.94, "interface_energy_J_per_m2": 1.6, "rough_electron_barrier_at_the_opposite_face_eV": 1.33, "k_mesh": [4, 4, 1], "largest_force_eV_per_angstrom": 0.049, "relaxation_settled": true, "thickest_mixed_layer_angstrom": 0.1, "contact_atoms": 37, "contact_atoms_over_3.6_angstrom_from_the_semiconductors": 21, "structure_from_the_learned_potential": {"lattice_angstrom": [[-3.076, 5.327, 0.0], [-7.689, -7.991, 0.0], [-2.307, -2.369, 36.857]], "species": ["Y", "Ge", "Y", "Ge", "Ge", "Y", "Ge", "Y", "Y", "Y", "Si", "Si", "Si", "Si", "Si", "Si", "Si", "Si", "Si", "Si", "C", "C", "C", "C", "C", "C", "C", "C", "Si", "Si", "Si", "Si", "Si", "Si", "Si", "Si", "C", "C", "C", "C", "C", "C", "C", "C", "Si", "Si", "Si", "Si", "Si", "Si", "Si", "Si", "C", "C", "C", "C", "C", "C", "C", "C", "Si", "Si", "Si", "Si", "Si", "Si", "Si", "Si", "C", "C", "C", "C", "C", "C", "C", "C", "Si", "Si", "Si", "Si", "Si", "Si", "Si", "Si", "C", "C", "C", "C", "C", "C", "C", "C", "Si", "Si", "Si", "Si", "Si", "Si", "Si", "Si", "C", "C", "C", "C", "C", "C", "C", "C", "Si", "Si", "Si", "Si", "Si", "Si", "Si", "Si", "C", "C", "C", "C", "C", "C", "C", "C", "Si", "Si", "Si", "Si", "Si", "Si", "Si", "Si", "C", "C", "C", "C", "C", "C", "C", "C", "Si", "Si", "Si", "Si", "Si", "Si", "Si", "Si", "C", "C", "C", "C", "C", "C", "C", "C", "Ge", "Si", "Y", "Y", "Y", "Y", "Ge", "Ge", "Ge", "Ge", "Y", "Y", "Y", "Y", "Ge", "Ge", "Ge", "Ge", "Y", "Y", "Y", "Y", "Ge", "Ge", "Ge", "Ge", "Y", "Y"], "cartesian_positions_angstrom": [[-5.341, -4.47, -15.503], [-5.594, 0.903, -15.447], [-3.045, 2.129, -15.394], [-7.846, -5.832, -15.39], [-9.199, -1.44, -13.647], [-0.874, -0.144, -13.324], [-3.688, -0.043, -12.98], [-6.228, -1.522, -13.024], [-5.988, 2.093, -12.841], [-8.231, -4.357, -12.819], [-5.387, -4.681, -12.598], [-3.118, 2.412, -12.464], [-7.717, -2.601, -10.49], [-3.076, -0.038, -10.45], [-4.615, -2.697, -10.433], [-10.748, -2.699, -10.419], [-6.114, -5.275, -10.404], [-6.171, 0.091, -10.398], [-1.641, 2.605, -10.32], [-4.488, 2.637, -10.31], [-7.732, -4.43, -9.892], [-6.15, -1.742, -9.867], [-3.038, -1.822, -9.839], [-1.546, 0.838, -9.767], [-9.238, -1.735, -9.813], [-4.577, 0.862, -9.739], [-4.62, -4.413, -9.674], [-3.056, 3.576, -9.628], [-7.709, -4.429, -7.921], [-6.155, -1.763, -7.916], [-9.228, -1.756, -7.901], [-3.061, -1.792, -7.892], [-1.542, 0.872, -7.866], [-4.596, 0.878, -7.851], [-4.614, -4.428, -7.832], [-3.072, 3.558, -7.791], [-7.696, -6.204, -7.282], [-4.606, -0.907, -7.277], [-6.174, -3.539, -7.284], [-7.687, -0.887, -7.264], [-9.217, -3.529, -7.256], [-6.137, 1.775, -7.244], [-1.55, -0.889, -7.231], [-3.066, 1.767, -7.228], [-7.69, -6.208, -5.364], [-6.162, -3.545, -5.366], [-4.612, -0.896, -5.361], [-9.219, -3.541, -5.352], [-7.687, -0.888, -5.36], [-6.146, 1.779, -5.347], [-1.544, -0.887, -5.339], [-3.072, 1.772, -5.338], [-9.228, -1.768, -4.728], [-4.617, -4.435, -4.735], [-3.078, -1.776, -4.718], [-7.69, -4.437, -4.727], [-6.152, -1.775, -4.728], [-4.613, 0.881, -4.724], [-3.073, 3.555, -4.726], [-1.532, 0.89, -4.721], [-9.227, -1.776, -2.832], [-4.614, -4.44, -2.832], [-3.076, -1.776, -2.832], [-7.69, -4.44, -2.832], [-6.152, -1.776, -2.832], [-4.614, 0.888, -2.832], [-3.076, 3.552, -2.832], [-1.538, 0.888, -2.832], [-7.69, -2.664, -2.209], [-6.152, 0.0, -2.209], [-4.614, 2.664, -2.209], [-6.152, -5.327, -2.209], [-4.614, -2.664, -2.209], [-3.076, 0.0, -2.209], [-1.538, 2.664, -2.209], [0.0, 0.0, -2.209], [-7.69, -2.664, -0.315], [-6.152, 0.0, -0.315], [-4.614, 2.664, -0.315], [-6.152, -5.327, -0.315], [-4.614, -2.664, -0.315], [-3.076, 0.0, -0.315], [-1.538, 2.664, -0.315], [0.0, 0.0, -0.315], [-9.227, -1.776, 0.315], [-4.614, -4.44, 0.315], [-3.076, -1.776, 0.315], [-7.69, -4.44, 0.315], [-6.152, -1.776, 0.315], [-4.614, 0.888, 0.315], [-3.076, 3.552, 0.315], [-1.538, 0.888, 0.315], [-9.227, -1.776, 2.203], [-4.614, -4.44, 2.203], [-3.076, -1.776, 2.203], [-7.69, -4.44, 2.203], [-6.152, -1.776, 2.203], [-4.614, 0.888, 2.203], [-3.076, 3.552, 2.203], [-1.538, 0.888, 2.203], [-7.69, -6.215, 2.826], [-6.152, -3.552, 2.826], [-4.614, -0.888, 2.826], [-9.227, -3.552, 2.826], [-7.69, -0.888, 2.826], [-6.152, 1.776, 2.826], [-1.538, -0.888, 2.826], [-3.076, 1.776, 2.826], [-7.689, -6.218, 4.726], [-6.153, -3.556, 4.724], [-4.614, -0.888, 4.723], [-9.229, -3.554, 4.725], [-7.688, -0.892, 4.729], [-6.152, 1.777, 4.724], [-1.539, -0.885, 4.732], [-3.076, 1.78, 4.728], [-9.228, -1.782, 5.356], [-4.613, -4.439, 5.35], [-3.08, -1.774, 5.354], [-7.694, -4.443, 5.351], [-6.147, -1.784, 5.352], [-4.613, 0.888, 5.35], [-3.076, 3.554, 5.362], [-1.538, 0.894, 5.36], [-4.61, -4.442, 7.243], [-7.696, -4.448, 7.247], [-4.614, 0.887, 7.244], [-6.138, -1.798, 7.247], [-1.541, 0.906, 7.258], [-3.082, -1.775, 7.252], [-9.228, -1.786, 7.254], [-3.083, 3.556, 7.265], [-6.153, -5.336, 7.826], [-6.149, -0.022, 7.833], [-4.626, 2.665, 7.843], [-3.07, 0.008, 7.86], [-7.678, -2.676, 7.859], [-0.019, 0.011, 7.884], [-4.604, -2.675, 7.899], [-9.232, -5.317, 7.904], [-6.16, -5.343, 9.712], [-6.154, -0.038, 9.726], [-4.643, 2.655, 9.748], [-3.085, 0.007, 9.765], [-7.673, -2.674, 9.768], [-3.074, 5.291, 9.8], [-9.246, -5.246, 9.847], [-4.587, -2.659, 9.854], [-4.639, 0.891, 10.329], [-4.613, -4.489, 10.322], [-9.206, -1.801, 10.345], [-3.138, 3.552, 10.407], [-7.642, -4.451, 10.434], [-3.062, -1.73, 10.443], [-6.131, -1.787, 10.455], [-1.552, 0.946, 10.477], [-7.766, 0.26, 12.258], [-2.269, 1.12, 12.293], [-4.78, -0.373, 12.322], [-7.241, -6.425, 12.305], [-4.528, 3.453, 12.529], [-6.996, -2.994, 12.578], [-9.372, -4.559, 13.223], [-3.961, -3.058, 13.413], [-5.365, 1.244, 15.003], [-7.724, -5.322, 15.046], [-7.937, -0.023, 15.131], [-2.505, 1.228, 15.123], [-4.564, -1.651, 15.851], [-9.937, -3.016, 15.709], [-1.665, -1.722, 15.914], [-7.084, -2.958, 15.874], [-3.1, 2.67, 17.73], [-5.414, -3.982, 17.801], [-7.941, -5.275, 17.97], [-5.628, 1.358, 17.976], [-2.247, -0.3, 18.522], [-7.636, -1.616, 18.537], [-10.158, -2.926, 18.707], [-4.786, -1.569, 18.787], [-8.513, -3.906, 20.622], [-3.114, -2.631, 20.583], [-5.677, -3.837, 20.857], [-3.324, 2.734, 20.693]]}, "structure_relaxed_in_r2scan": {"lattice_angstrom": [[-3.076, 5.327, 0.0], [-7.689, -7.991, 0.0], [-2.335, -2.29, 36.83]], "species": ["Y", "Ge", "Y", "Ge", "Ge", "Y", "Ge", "Y", "Y", "Y", "Si", "Si", "Si", "Si", "Si", "Si", "Si", "Si", "Si", "Si", "C", "C", "C", "C", "C", "C", "C", "C", "Si", "Si", "Si", "Si", "Si", "Si", "Si", "Si", "C", "C", "C", "C", "C", "C", "C", "C", "Si", "Si", "Si", "Si", "Si", "Si", "Si", "Si", "C", "C", "C", "C", "C", "C", "C", "C", "Si", "Si", "Si", "Si", "Si", "Si", "Si", "Si", "C", "C", "C", "C", "C", "C", "C", "C", "Si", "Si", "Si", "Si", "Si", "Si", "Si", "Si", "C", "C", "C", "C", "C", "C", "C", "C", "Si", "Si", "Si", "Si", "Si", "Si", "Si", "Si", "C", "C", "C", "C", "C", "C", "C", "C", "Si", "Si", "Si", "Si", "Si", "Si", "Si", "Si", "C", "C", "C", "C", "C", "C", "C", "C", "Si", "Si", "Si", "Si", "Si", "Si", "Si", "Si", "C", "C", "C", "C", "C", "C", "C", "C", "Si", "Si", "Si", "Si", "Si", "Si", "Si", "Si", "C", "C", "C", "C", "C", "C", "C", "C", "Ge", "Si", "Y", "Y", "Y", "Y", "Ge", "Ge", "Ge", "Ge", "Y", "Y", "Y", "Y", "Ge", "Ge", "Ge", "Ge", "Y", "Y", "Y", "Y", "Ge", "Ge", "Ge", "Ge", "Y", "Y"], "cartesian_positions_angstrom": [[-5.366, -4.507, -15.505], [-5.625, 0.849, -15.415], [-3.06, 2.095, -15.388], [-7.875, -5.88, -15.369], [-9.219, -1.449, -13.648], [-0.886, -0.191, -13.34], [-3.706, -0.044, -12.935], [-6.256, -1.529, -13.063], [-6.05, 2.078, -12.849], [-8.258, -4.364, -12.778], [-5.436, -4.689, -12.634], [-3.178, 2.377, -12.51], [-7.699, -2.597, -10.504], [-3.076, -0.033, -10.41], [-4.62, -2.678, -10.453], [-10.748, -2.701, -10.466], [-6.107, -5.288, -10.405], [-6.161, 0.097, -10.431], [-1.645, 2.595, -10.305], [-4.509, 2.645, -10.323], [-7.73, -4.435, -9.901], [-6.147, -1.73, -9.841], [-3.046, -1.807, -9.812], [-1.542, 0.84, -9.751], [-9.233, -1.745, -9.813], [-4.583, 0.872, -9.727], [-4.62, -4.408, -9.692], [-3.063, 3.573, -9.642], [-7.709, -4.43, -7.92], [-6.156, -1.757, -7.916], [-9.226, -1.759, -7.911], [-3.063, -1.789, -7.881], [-1.538, 0.872, -7.859], [-4.601, 0.879, -7.849], [-4.613, -4.426, -7.848], [-3.073, 3.56, -7.802], [-7.692, -6.204, -7.276], [-4.61, -0.904, -7.264], [-6.173, -3.539, -7.285], [-7.691, -0.883, -7.261], [-9.219, -3.532, -7.255], [-6.142, 1.775, -7.239], [-1.546, -0.892, -7.223], [-3.069, 1.77, -7.223], [-7.688, -6.208, -5.364], [-6.162, -3.545, -5.368], [-4.614, -0.896, -5.357], [-9.219, -3.542, -5.354], [-7.689, -0.887, -5.363], [-6.148, 1.778, -5.348], [-1.543, -0.888, -5.338], [-3.072, 1.771, -5.339], [-9.227, -1.769, -4.729], [-4.618, -4.435, -4.735], [-3.077, -1.776, -4.717], [-7.688, -4.436, -4.728], [-6.153, -1.775, -4.729], [-4.613, 0.882, -4.722], [-3.071, 3.555, -4.724], [-1.531, 0.89, -4.72], [-9.227, -1.776, -2.832], [-4.614, -4.44, -2.832], [-3.076, -1.776, -2.832], [-7.69, -4.44, -2.832], [-6.152, -1.776, -2.832], [-4.614, 0.888, -2.832], [-3.076, 3.552, -2.832], [-1.538, 0.888, -2.832], [-7.69, -2.664, -2.209], [-6.152, 0.0, -2.209], [-4.614, 2.664, -2.209], [-6.152, -5.327, -2.209], [-4.614, -2.664, -2.209], [-3.076, 0.0, -2.209], [-1.538, 2.664, -2.209], [0.0, 0.0, -2.209], [-7.69, -2.664, -0.315], [-6.152, 0.0, -0.315], [-4.614, 2.664, -0.315], [-6.152, -5.327, -0.315], [-4.614, -2.664, -0.315], [-3.076, 0.0, -0.315], [-1.538, 2.664, -0.315], [0.0, 0.0, -0.315], [-9.227, -1.776, 0.315], [-4.614, -4.44, 0.315], [-3.076, -1.776, 0.315], [-7.69, -4.44, 0.315], [-6.152, -1.776, 0.315], [-4.614, 0.888, 0.315], [-3.076, 3.552, 0.315], [-1.538, 0.888, 0.315], [-9.227, -1.776, 2.203], [-4.614, -4.44, 2.203], [-3.076, -1.776, 2.203], [-7.69, -4.44, 2.203], [-6.152, -1.776, 2.203], [-4.614, 0.888, 2.203], [-3.076, 3.552, 2.203], [-1.538, 0.888, 2.203], [-7.69, -6.215, 2.826], [-6.152, -3.552, 2.826], [-4.614, -0.888, 2.826], [-9.227, -3.552, 2.826], [-7.69, -0.888, 2.826], [-6.152, 1.776, 2.826], [-1.538, -0.888, 2.826], [-3.076, 1.776, 2.826], [-7.681, -6.217, 4.725], [-6.144, -3.555, 4.722], [-4.606, -0.886, 4.721], [-9.22, -3.554, 4.723], [-7.68, -0.892, 4.727], [-6.144, 1.779, 4.722], [-1.531, -0.884, 4.73], [-3.067, 1.781, 4.727], [-9.219, -1.782, 5.354], [-4.602, -4.438, 5.348], [-3.071, -1.771, 5.353], [-7.682, -4.442, 5.35], [-6.137, -1.78, 5.35], [-4.603, 0.89, 5.348], [-3.066, 3.557, 5.362], [-1.527, 0.894, 5.361], [-4.595, -4.439, 7.239], [-7.677, -4.446, 7.243], [-4.597, 0.893, 7.237], [-6.123, -1.794, 7.242], [-1.522, 0.906, 7.259], [-3.069, -1.769, 7.247], [-9.211, -1.785, 7.25], [-3.063, 3.56, 7.262], [-6.132, -5.336, 7.831], [-6.129, -0.015, 7.837], [-4.61, 2.672, 7.839], [-3.054, 0.015, 7.861], [-7.658, -2.673, 7.853], [0.003, 0.013, 7.894], [-4.587, -2.673, 7.895], [-9.212, -5.314, 7.903], [-6.126, -5.345, 9.71], [-6.138, -0.019, 9.721], [-4.622, 2.674, 9.724], [-3.065, 0.023, 9.758], [-7.643, -2.678, 9.747], [-3.041, 5.282, 9.814], [-9.224, -5.255, 9.837], [-4.575, -2.656, 9.838], [-4.618, 0.922, 10.348], [-4.593, -4.482, 10.331], [-9.166, -1.814, 10.366], [-3.114, 3.54, 10.422], [-7.616, -4.452, 10.432], [-3.053, -1.719, 10.44], [-6.116, -1.781, 10.46], [-1.535, 0.94, 10.486], [-7.773, 0.318, 12.259], [-2.251, 1.036, 12.297], [-4.793, -0.456, 12.245], [-7.268, -6.365, 12.243], [-4.581, 3.357, 12.486], [-7.15, -2.944, 12.55], [-9.441, -4.58, 13.201], [-4.018, -3.036, 13.49], [-5.422, 1.154, 14.985], [-7.816, -5.291, 15.014], [-8.054, -0.02, 15.112], [-2.597, 1.22, 15.088], [-4.668, -1.665, 15.907], [-10.084, -3.014, 15.639], [-1.747, -1.787, 15.901], [-7.228, -2.921, 15.807], [-3.145, 2.654, 17.71], [-5.456, -4.01, 17.793], [-7.992, -5.262, 17.943], [-5.665, 1.338, 17.96], [-2.322, -0.292, 18.488], [-7.718, -1.614, 18.527], [-10.23, -2.938, 18.668], [-4.86, -1.55, 18.805], [-8.534, -3.889, 20.623], [-3.144, -2.605, 20.54], [-5.698, -3.816, 20.84], [-3.37, 2.792, 20.68]]}}], "notes_on_the_results": {"notes": ["the search could add or remove atoms at the chemical potentials given, as if from a reservoir, and the interface energy includes what that gained; had the two crystals been their only source, with pure elements left over, the same cells would give 2.23 J/m², or less if those elements reacted in turn"]}, "run_times": ["structure search with the learned potential PET-MAD, 3 runs (173 to 184 atoms): 727 to 870 s each on 16 vCPUs (AMD EPYC).", "r²SCAN relaxation in our DFT code, 3 runs (173 to 184 atoms): 110 to 156 s each on 16 vCPUs (AMD EPYC).", "r²SCAN single point in our DFT code (173 atoms): 633 s on 16 vCPUs (AMD EPYC).", "r²SCAN single point in our DFT code, 2 runs (184 atoms): 194 to 206 s each on 16 vCPUs (AMD EPYC)."]}